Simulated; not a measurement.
{"step": "AlCl4* → AlCl3* + Cl*", "face": "Ni₂Al₃(10-11)", "about": "Part of a network of reactions for the thermal atomic layer deposition of Ni2Al3 on itself. The slab was cut from the crystal at rev-vdW-DF2's lattice (a = 4.023, c = 4.895 Å), and is 8.5 Å thick, with its lowest 56% of atoms held and Al outermost. In rev-vdW-DF2 it had the lowest surface energy of 27 endings of 9 low-index faces that aren't polar, each in its smallest cell, at chemical potentials midway between those of the film's equilibria with its two neighbouring solids. In rev-vdW-DF2's tests of this slab with Cl, CO and an adatom, a finer k-mesh than the energies' moved an energy of adsorption by up to 0.01 eV (0.9%), a wider cell (where the site was the same) by 0.01 eV (0.9%), and more held layers by 0.04 eV (2.9%), where the percentages are of those energies' mean size.", "method": "Plane-wave PAW DFT in our DFT code. rev-vdW-DF2 made the structures and vibrations, from starts that learned potentials proposed, and r²SCAN+rVV10, optB88-vdW and RPBE are single points on those structures. optB88-vdW is close kin to rev-vdW-DF2, so their agreement shows little, and RPBE has no dispersion, so it binds large fragments too weakly. A star marks what is adsorbed. Each fragment is alone in its cell on a clean face, where a film that grows is crowded and rough. Energies are electronic, with no zero-point energy unless they say so. The slab is Al60Ni30, with its lowest 50 atoms held, in a cell of 1.21 nm² by 25 Å, with a dipole correction. Its k-mesh is 2×2 shifted for structures and 3×3 for energies, which are extrapolated from a Gaussian smearing of 0.2 eV. Each energy had a search for lower electronic states. rev-vdW-DF2's also tested for a magnet, and the other methods have spin only where it found one. Wavenumbers are with the slab held still, so by the reduced mass the stretch of a bond to one of its atoms is too low, by up to about half where that atom is much the lighter. Reactants and products are each at their lowest found, and apart, from runs that aren't among those timed here. For a metal complex that any cycle doses, a whole silane, H2, O2, O3 and N2O, that is only among the forms in which it lands from the gas. Atoms count as bonded within 1.22 times the sum of their covalent radii plus 0.1 Å, and hollows of different stacking aren't told apart.", "search": "The learned potential PET-MAD began 18 scans and 40 guesses with the bonds half made, and refined the lowest, which it also tried at 24 other places. Another learned potential climbed from 32 copies of the lowest tops. DFT tried 3 of the lowest paths, and a lower one may exist. Moves between sites and conformers are taken to be faster than the step. One calculator jumped between all these structures, which is the likely cause of any warning on its trajectory's energy.", "known_errors": ["Against 15 barriers of small molecules on Ru, Rh, Ir and NiAl, derived from measurements (three are those of functionals that match molecular beams, one of them RPBE), the mean absolute error was 0.41 eV (46% of the mean size) in rev-vdW-DF2, 0.50 (55%) in r²SCAN+rVV10, 0.35 (39%) in optB88-vdW and 0.16 (18%) in RPBE. On average rev-vdW-DF2 put the 7 from the gas 0.56 eV (77%) too low, the 5 splittings on the surface 0.29 eV (31%) too low and the 3 recombinations 0.28 eV (22%) too high. In rev-vdW-DF2, 29 differences between them of over 0.2 eV (0.87 on average) were 58% off, and 86% had the right sign. So rev-vdW-DF2 missed our pass mark (0.2 eV and 25%, with differences under 50% off and 85% right in sign). RPBE met it. Trends between faces are barely tested. No measured case had a halogen, a precursor or a large ligand, or was on Mo or a silicide.", "In all 26 whole reactions that were checked against tabulated enthalpies (of metal halides, carbonyls and RuO₄), all four methods put the way from the gaseous precursor to the film too far uphill, by a mean 1.6 to 1.9 eV a molecule (47% to 57% of the mean size). Their spread doesn't show this error, and how it's shared among the steps is unknown.", "A random 162 steps were searched again on PET-MAD alone, about three times as hard and from another seed. In rev-vdW-DF2 its top was over 0.1 eV lower (about 14% of a typical barrier) in 24, and that much higher in 11. Only 10 of the lower ones were converged saddles that lead to the products, and those were at most 0.5 eV lower.", "As a test of the program alone, VASP made r²SCAN+rVV10 single points on the same structures for 1099 steps of smaller fragments without spin. Its barriers differed from our DFT code's by a mean 0.004 eV (0.6% of their mean size), and by at most 0.03."], "outcome": "On the lowest proposed path DFT found no saddle, and its start relaxed straight to the products. The top is no stationary point: DFT relaxed it with its reacting coordinates held where PET-MAD's path was highest, and with springs on any other bond within the adsorbate that was about to part.", "reaction_energy_eV": {"rev-vdW-DF2": -0.78, "r²SCAN+rVV10": -0.78, "optB88-vdW": -0.82, "RPBE": -0.94, "range": "0.16 eV, 19% of their mean size (0.04 eV without RPBE)", "signs": "agree"}, "in_rev-vdW-DF2": {"apart": {"AlCl4*": "Al to 3 Al; Cl to 1 Al (×3)", "AlCl3*": "Al to 1 Al; Cl to 1 Al (×2)", "Cl*": "Cl to 2 Al"}, "along_the_path": {"top": {"eV_against_the_top_on_the_structures_mesh": 0.0, "parting_Al1–Cl2_Å": 2.71, "bonded": "Al to 1 Al; Cl to 1 Al (×3)"}, "after": {"eV_against_the_top_on_the_structures_mesh": -0.06, "parting_Al1–Cl2_Å": 3.67, "bonded": "Al to 1 Al; Cl to 1 Al (×3)"}}, "at_the_top": {"bonds_to_the_slab_Å": {"Al1–Al(s)": [2.55], "Cl2–Al(s)": [2.25], "Cl3–Al(s)": [2.25], "Cl5–Al(s)": [2.37]}, "own_bonds_Å": {"Al1–Cl2": 2.71, "Al1–Cl3": 2.71, "Al1–Cl4": 2.12, "Al1–Cl5": 2.37}, "bader_charge_e": -2.11, "bader_charges_e": {"Al1": 1.25, "Cl2": -0.85, "Cl3": -0.85, "Cl4": -0.79, "Cl5": -0.87}, "work_function_eV": {"clean": 3.87, "with_it": 5.02}, "largest_move_of_a_slab_atom_Å": 0.32, "wavenumbers_cm-1": "66i 44 58 62 66 97 114 119 131 177 182 260 267 296 521", "structure_Å": "Al1 0.00 0.00 2.48; Cl2 2.62 0.66 2.39; Cl3 -2.51 -1.02 2.39; Cl4 0.19 -0.65 4.49; Cl5 -0.53 2.31 2.50; Al(s) 0.12 -0.40 -0.03; Al(s) 2.80 0.30 0.17; Al(s) -2.57 -0.97 0.13; Al(s) -0.63 2.24 0.13"}}, "notes": ["Another path has a saddle in rev-vdW-DF2, at +0.28 eV from this top.", "In rev-vdW-DF2, r²SCAN+rVV10, optB88-vdW, RPBE the top lies below the reactants or the products, so the barrier is at least the rise to the higher of those."], "run_times": ["a search for a fragment's poses with the learned potential PET-MAD (95 atoms): 833 s on 16 vCPUs (Intel Xeon).", "a search for a step's saddles with the learned potential PET-MAD (95 atoms): 676 s on 16 vCPUs (Intel Xeon).", "rev-vdW-DF2 search for a saddle and its ends in our DFT code, with the learned potential PET-MAD choosing the steps, 2 runs (95 atoms): 231 to 615 s each on 16 vCPUs (AMD EPYC, Intel Xeon).", "rev-vdW-DF2 relaxation of a slab in our DFT code (90 atoms): 31 s on 16 vCPUs (AMD EPYC).", "rev-vdW-DF2 single point on a slab in our DFT code, with a search for lower electronic states, 3 runs (90 to 95 atoms): 43 to 650 s each on 16 vCPUs (Intel Xeon).", "r²SCAN+rVV10 single point on a slab in our DFT code, with a search for lower electronic states, 2 runs (90 to 95 atoms): 135 to 155 s each on 16 vCPUs (AMD EPYC).", "optB88-vdW single point on a slab in our DFT code, with a search for lower electronic states, 2 runs (90 to 95 atoms): 31 to 32 s each on 16 vCPUs (AMD EPYC).", "RPBE single point on a slab in our DFT code, with a search for lower electronic states, 2 runs (90 to 95 atoms): 38 to 42 s each on 16 vCPUs (AMD EPYC).", "searches for saddles and their ends with a learned potential, and not DFT (95 atoms): 17 s on one shared H100.", "rev-vdW-DF2 force constants of an adsorbate by finite differences in our DFT code (95 atoms): 367 s on 16 vCPUs (AMD EPYC)."]}